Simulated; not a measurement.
{"formula": "MgMo2O4", "space_group": "Fd-3m", "property": "phonon spectrum", "method": {"name": "harmonic phonons by finite displacements in r²SCAN+U", "program": "The DFT code for the forces and phonopy 4.13 for the dynamical matrices, with our own scripts for the force constants, their interpolation and the sums", "known_error": "In our tests of r²SCAN on magnetic insulators, mostly with a U, the highest optical frequency at Γ, without any longitudinal shift, was typically 1% from the measured one and at worst 35% (17 crystals), and the entropy, which lacks the spins' part, up to 22% too low (4). Those tests had phonopy's usual interpolation, and not this one, which hasn't been tested against measurement. It's least sure for the softest sound waves, which it can make too stiff or too soft, and so for the displacements, above all in layers, chains or molecules."}, "notes": ["The force constants are from frozen waves at 4 distinct wavevectors, on a superlattice that is at least 12 Å across.", "Its magnetic state has less symmetry than its space group, as has any distortion that comes with it, which can split modes, and where it makes two kinds of one named point, the softer is listed.", "The LO–TO splitting is from Born charges and ε∞ found by perturbation theory with PBEsol+U, on the crystal as relaxed in PBEsol+U, with a U of 4.38 eV on Mo, so the longitudinal modes and the highest frequency are less sure than the rest.", "The optical frequencies at Γ are without the shift of the longitudinal modes.", "The sums over the modes are given whether or not the crystal survives to each temperature, and leave out anharmonicity, thermal expansion and the spins' part.", "An instability between the calculated wavevectors could be missed, as could a weak one to a uniform strain.", "The Debye temperature is that of a Debye spectrum with the same mean frequency, and can lie far from the usual one, which rests on the sound waves.", "The remaining notes are on the crystal's structure and ground state.", "The gap in r²SCAN+U may be too narrow, but a U on Mo or W can also open a gap in a crystal that is really a metal.", "r²SCAN+U can choose the wrong magnetic order, or give one to a crystal that really has none."], "caution": "The crystal's structure or ground state is in some doubt; see the notes after the results.", "values": {"has_imaginary_modes": false, "highest_frequency_cm-1": 657, "optical_frequencies_at_gamma_cm-1": [128, 151, 151, 151, 194, 194, 204, 230, 284, 293, 293, 302, 348, 353, 353, 407, 407, 412, 413, 413, 415, 421, 421, 427, 430, 431, 431, 433, 504, 504, 513, 561, 561, 564, 566, 567, 570, 570, 617], "highest_longitudinal_frequency_at_gamma_cm-1": 657, "frequencies_at_zone_boundary_cm-1": {"L": [83, 84, 118, 122, 138, 140, 161, 172, 192, 194, 214, 224, 306, 310, 313, 329, 337, 338, 381, 393, 400, 415, 418, 420, 421, 432, 436, 448, 455, 459, 503, 506, 513, 517, 558, 558, 560, 563, 570, 573, 631, 644], "X": [86, 96, 120, 136, 139, 157, 157, 195, 195, 205, 205, 218, 281, 281, 316, 316, 345, 350, 389, 389, 395, 406, 418, 418, 425, 425, 438, 438, 458, 460, 506, 506, 522, 535, 535, 551, 560, 577, 599, 599, 605, 605]}, "dispersion_cm-1": {"(ζ, 0, 0)": {"ζ = 0": [0, 0, 0, 130, 151, 151, 151, 194, 194, 204, 230, 284, 293, 293, 302, 349, 353, 353, 407, 407, 412, 413, 413, 417, 421, 421, 427, 431, 431, 433, 504, 504, 510, 513, 561, 561, 564, 567, 570, 570, 617, 654], "ζ = 1/2*": [53, 56, 114, 141, 144, 154, 157, 170, 182, 217, 221, 237, 279, 282, 324, 334, 347, 355, 397, 397, 399, 409, 415, 425, 427, 428, 429, 435, 446, 448, 505, 510, 514, 515, 553, 557, 565, 568, 575, 578, 616, 643], "ζ = 1": [86, 96, 120, 136, 139, 157, 157, 195, 195, 205, 205, 218, 281, 281, 316, 316, 345, 350, 389, 389, 395, 406, 418, 418, 425, 425, 438, 438, 458, 460, 506, 506, 522, 535, 535, 551, 560, 577, 599, 599, 605, 605]}, "(ζ, ζ, 0)": {"ζ = 0": [0, 0, 0, 129, 151, 151, 151, 194, 195, 204, 230, 284, 293, 293, 302, 348, 353, 355, 407, 407, 412, 413, 413, 416, 421, 422, 427, 431, 431, 433, 502, 504, 511, 513, 561, 561, 564, 567, 568, 570, 617, 656], "ζ = 1/2*": [77, 84, 124, 136, 139, 148, 151, 173, 183, 201, 219, 226, 298, 304, 323, 325, 331, 348, 385, 401, 407, 412, 415, 421, 424, 429, 433, 439, 446, 459, 503, 508, 516, 523, 550, 554, 557, 563, 576, 588, 615, 641], "ζ = 1": [89, 98, 104, 126, 143, 150, 159, 175, 190, 205, 240, 260, 281, 282, 310, 312, 350, 352, 389, 395, 396, 401, 411, 413, 422, 422, 441, 446, 455, 456, 501, 503, 530, 535, 542, 549, 560, 571, 590, 593, 604, 614]}, "(ζ, ζ, ζ)": {"ζ = 0": [0, 0, 0, 129, 151, 151, 151, 194, 195, 204, 230, 284, 293, 293, 302, 348, 353, 355, 407, 407, 412, 413, 413, 416, 421, 422, 427, 431, 431, 433, 501, 504, 511, 513, 561, 561, 564, 567, 567, 570, 617, 656], "ζ = 1/4*": [48, 50, 98, 132, 145, 148, 152, 185, 188, 209, 212, 242, 301, 304, 309, 342, 345, 350, 392, 398, 404, 414, 417, 422, 424, 428, 432, 437, 440, 442, 503, 508, 512, 517, 558, 560, 562, 564, 567, 574, 620, 653], "ζ = 1/2": [83, 84, 118, 122, 138, 140, 161, 172, 192, 194, 214, 224, 306, 310, 313, 329, 337, 338, 381, 393, 400, 415, 418, 420, 421, 432, 436, 448, 455, 459, 503, 506, 513, 517, 558, 558, 560, 563, 570, 573, 631, 644]}}, "density_of_states": {"bin_width_cm-1": 40, "percent_of_modes": [0, 2, 4, 10, 6, 6, 1, 7, 7, 4, 19, 5, 7, 9, 8, 4, 1]}, "mean_frequency_cm-1": 370, "mean_frequency_by_element_cm-1": {"Mg": 335, "Mo": 219, "O": 455}, "debye_temperature_of_the_mean_frequency_K": 710, "widest_gap_cm-1": 35, "branch_groups": [{"branches": 18, "range_cm-1": [0, 356], "kinetic_energy_percent": {"Mo": 57, "Mg": 27, "O": 16}}, {"branches": 12, "range_cm-1": [380, 465], "kinetic_energy_percent": {"O": 88}}, {"branches": 12, "range_cm-1": [500, 657], "kinetic_energy_percent": {"O": 88}}], "zero_point_energy_meV_per_atom": 68.9, "vibrational_free_energy_meV_per_atom": {"50 K": 69, "100 K": 68, "200 K": 60, "298 K": 46, "600 K": -33, "1000 K": -194}, "vibrational_entropy_J_per_K_mol_atoms": {"50 K": 0.9, "100 K": 3.6, "200 K": 10.6, "298 K": 17.2, "600 K": 32.2, "1000 K": 44.3}, "isochoric_heat_capacity_J_per_K_mol_atoms": {"50 K": 2.1, "100 K": 6.3, "200 K": 14.4, "298 K": 18.8, "600 K": 23.1, "1000 K": 24.3}, "isochoric_specific_heat_at_298_K_J_per_g_K": 0.47, "mean_on_site_force_constant_N_per_m": {"Mg": 179, "Mo": 359, "O": 209}, "rms_displacement_along_one_axis_at_298_K_Å": {"Mg": 0.075, "Mo": 0.065, "O": 0.077}, "rms_displacement_along_one_axis_at_0_K_Å": {"Mg": 0.049, "Mo": 0.033, "O": 0.053}}, "structure": {"origin_choice": 2, "cell": {"a": 8.783}, "sites": [["Mg", "8a", 0.125, 0.125, 0.125], ["Mo", "16d", 0.5, 0.5, 0.5], ["O", "32e", 0.2558, 0.2558, 0.2558]], "relaxed_in": "r²SCAN+U (U = 2.7 eV on Mo)", "starting_structure": "a calculated one from the Materials Project"}, "ground_state": {"method": "r²SCAN+U", "program": "dft", "energy_above_hull_meV_per_atom": 0, "magnetic_order": "antiferromagnetic"}, "notes_on_the_results": {"notes": ["For the interpolation, each force constant, apart from the dipoles' part, which is summed by Ewald's method, is shared among its pair's periodic images, with weights that fall as the seventh power of their distance, and the shares are then adjusted to meet Born and Huang's conditions of rotational invariance and zero stress. That leaves the modes at the superlattice's own wavevectors as they were calculated.", "The zone's boundary is listed only where a wave doubles the cell. The softest mode there has 74% of its kinetic energy on Mo and 23% on O, and moves the atoms mostly across the wavevector.", "The forces are those of its calculated antiferromagnetic order at 0 K.", "The dispersion's lines are in the reciprocal axes of the conventional cell, and run from Γ up to the wave that doubles the primitive cell. A point with * is interpolated, which is least sure for the lowest branches, and can make a real mode imaginary, or an imaginary one real. At ζ = 0 the longitudinal modes have their shift for that direction. The moments make some equivalent directions unlike. Each line is only one of those, and its indices don't say which.", "The remaining notes are on the crystal's structure and ground state.", "In its magnetic order, a distortion strains the crystal by up to 1.0% and shifts atoms by up to 0.04 Å, which is averaged out in the structure that is given.", "A U works against bonds between atoms of Mo or W, and favours moments in their place: in our tests with r²SCAN, it removed the pairs of MoO₂'s measured structure, and took the real La₂Mo₂O₇ from 9 to 67 meV per atom above the hull. Here such atoms have moments and lie near enough to bond, so those moments, the structure and any gap may be false, and the crystal may seem more stable than it is."]}, "run_times": {"this_property": ["r²SCAN+U single point (28 atoms, 64 k-points, spin-polarised): 45 s on 4 vCPUs (AMD EPYC).", "r²SCAN+U single point, 50 runs (spin-polarised): from 18 s (28 atoms, 64 k-points) to 66 s (56 atoms, 32 k-points) on 16 vCPUs (AMD EPYC), summing to 32 min.", "PBEsol+U single point, 2 runs (28 atoms, spin-polarised): 30 s (36 k-points) and 83 s (108 k-points) on 4 vCPUs.", "PBEsol+U relaxation (28 atoms, 36 k-points, spin-polarised, 6 steps): 20 s on 4 vCPUs (AMD EPYC 9R45).", "PBEsol+U single point with band energies (28 atoms, 108 k-points, bands at 42 k-points, spin-polarised): 19 s on 16 vCPUs (AMD EPYC).", "PBEsol+U single point with band energies (28 atoms, 108 k-points, bands at 12 k-points, spin-polarised): 52 s on 4 vCPUs (Intel Xeon 6975P-C).", "PBEsol+U DFPT permittivity and Born charges with their ground state (28 atoms, 75 k-points, 144-point k-mesh for the field's response in a reduced basis, spin-polarised): 4.0 min on 16 vCPUs (AMD EPYC).", "phonopy, phonon spectrum and thermal properties from given force constants (14 atoms): 5 s on 4 vCPUs (AMD EPYC).", "phonopy, phonon spectrum and thermal properties from given force constants (14 atoms): 32 s on 1 vCPU (Intel Xeon).", "phonopy, phonon density of states from given force constants (14 atoms): 13 s on 1 vCPU (Intel Xeon).", "phonopy, phonon dispersion from given force constants (14 atoms): 1 s on 1 vCPU (Intel Xeon).", "Together these used 10 vCPU-hours."]}}